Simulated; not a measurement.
{"formula": "Y4Mg3Ir2", "space_group": "P2/m", "property": "optical response and colour of a metal", "method": {"name": "r²SCAN", "program": "dft", "known_error": "In our tests on 21 metals, its reflectance near 633 nm missed the measured one by 4 percentage points in the median, but by 19 to 28 in copper, TiN and AuAl₂, and in an earlier test by 38 in VN."}, "notes": ["The spectrum is that of independent particles, without local fields or spin–orbit coupling. The free electrons' damping isn't calculated, but taken as 0.1 eV. The transitions between bands are smeared by 0.1 eV, and their lifetimes, which would smooth peaks and dips, are left out.", "A reflectance is a flat surface's at normal incidence, and the colour is that of its mirror reflection in daylight. They and ε are means over polarisations. The film is free-standing and has that mean ε, and the sunlight is AM1.5G. The sphere is far smaller than the wavelength, and a value for a range is a mean over photon energy.", "The lowest plasmon is taken as the first energy at which ε₁ rises through zero with an ε₂ under 2, or under 5 if that zero is sharp. The strongest peak of energy loss can lie far higher. Over 8 eV ε₁ often grazes zero, so the plasmon can be many eV wide, and another zero could have counted. Its energy hasn't been tested against measurement."], "structure": {"cell": {"a": 7.544, "b": 3.788, "c": 8.228, "beta": 106.68}, "sites": [["Y", "2m", 0.0778, 0, 0.7203], ["Y", "2m", 0.398, 0, 0.1694], ["Mg", "1b", 0, 0.5, 0], ["Mg", "2n", 0.3008, 0.5, 0.5159], ["Ir", "2n", 0.326, 0.5, 0.8774]], "relaxed_in": "r²SCAN", "starting_structure": "a calculated one, made by putting other elements into a structure from the Materials Project or the Crystallography Open Database and relaxing it with the learned potential PET-OMat"}, "values": {"unscreened_plasma_energy_of_free_electrons_eV": 3.23, "least_unscreened_plasma_energy_over_polarisations_eV": 3.03, "polarisation_of_plasmon_and_onset": "in the direction in which the crystal conducts best", "lowest_plasmon_eV": 12.7, "interband_onset_eV": null, "reflectance_percent": {"450 nm": 52, "550 nm": 56, "633 nm": 57, "650 nm": 57}, "permittivity_at_633_nm": {"ε1": -4.3, "ε2": 17}, "interband_ε2": {"0.5 eV": 75, "0.75 eV": 52, "1 eV": 30, "1.25 eV": 23, "1.5 eV": 20, "2 eV": 17, "3 eV": 8.2, "5 eV": 5.4}, "plasmonic_quality_−ε1/ε2_at_633_nm": 0.25, "colour_CIELAB": {"L*": 80, "a*": -1, "b*": 4, "C*": 4}, "sunlight_absorbed_by_an_opaque_piece_percent": 40, "daylight_through_a_10_nm_film_percent": 29, "width_of_hyperbolic_range_eV": 0.0, "absorption_of_a_small_sphere_in_water_um2_per_um3": {"400 to 700 nm": 23, "700 to 1350 nm": 6.4}, "mean_interband_ε2_from_800_to_2500_nm": 37}, "ground_state": {"method": "r²SCAN", "program": "dft", "energy_above_hull_meV_per_atom": 42, "magnetic_order": "none"}, "notes_on_the_results": {"notes": ["The free electrons' plasma energy is 3.23 eV (3.5 along b, 3.1 perpendicular to the bc plane and 3.0 along c). The plasmon is given for light polarised in the direction in which the crystal conducts best. With the transitions between bands, the lowest plasmon lies at 12.70 eV, where that polarisation's ε₁ rises through zero and ε₂, with the free electrons' part, is 0.61.", "For light polarised in the direction in which the crystal conducts best, the ε₂ of the transitions between bands is already over 1 at 0.3 eV, the lowest energy that is looked at, so no onset is given. A clear window, in which it stays under 1 just above the plasmon, is looked for only where the plasmon lies under 5 eV.", "At 633 nm, depending on the polarisation, the reflectance runs from 54 to 60%, a contrast of 5 points by the unrounded values.", "The absorption of a small sphere of it in water has no strong, clear peak between 0.5 and 5 eV, but rises to 91 μm² per μm³ by 5 eV. The sphere's plasmon needs ε₁ near −3.5 and a small ε₂.", "From 3.08 eV to 3.26 eV, ε₁ is negative for one polarisation and positive for another, and that is the widest of several such stretches. But to count as hyperbolic it has to be larger in size than ε₂ in both, and no such range is 0.05 eV wide. Within that stretch it comes nearest at 3.16 eV, where ε is −2.7 + 9.3i along b and 0.23 + 7.8i at 13° from c."]}, "run_times": {"this_property": ["r²SCAN single point with independent-particle optics (9 atoms, 280 k-points, 140-point k-mesh for the optics, 149 bands, k·p interpolation between the k-points): 1.8 min on 4 vCPUs (AMD EPYC)."]}}